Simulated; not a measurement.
{"formula": "Mg3TeO6", "space_group": "R-3", "property": "vacancy", "of": {"defect": "Te vacancy", "site": ["Te", "3a", 0, 0, 0], "charge": 0}, "method": {"name": "r²SCAN supercell, relaxed in a fixed cell", "program": "dft", "known_error": "In 25 pure metals the vacancy's energy was 0.3 eV from the measured one on average and up to 1.1 eV off, and five vacancies other than O's in compounds with a gap were 0.2 to 1.1 eV too low; no alloy or metallic compound was checked, and of magnetic compounds only two oxides, whose O vacancies were 0.3 and 0.9 eV too high."}, "notes": ["It is in a supercell of 80 atoms that repeats every 10.3 Å.", "In the compound the chemical potential of Te is at most its element's, and wherever it is lower, the vacancy costs less by as much.", "Only the neutral defect was calculated, though in a crystal with a gap a charged one may cost less.", "An element's sites are numbered in the order in which the structure lists them.", "The values leave out spin–orbit coupling.", "The remaining notes are on the crystal's structure and ground state.", "The gap in r²SCAN is typically 20 to 30% too narrow, by our tests."], "caution": "Some of these results are doubtful; see the notes after them.", "structure": {"cell": {"a": 8.6, "c": 10.323}, "sites": [["Mg", "18f", 0.0404, 0.2654, 0.2111], ["Te", "3a", 0, 0, 0], ["Te", "3b", 0, 0, 0.5], ["O", "18f", 0.025, 0.1857, 0.8844], ["O", "18f", 0.0291, 0.2017, 0.4006]], "relaxed_in": "r²SCAN", "starting_structure": "a calculated one from the Materials Project"}, "values": {"formation_energy_with_its_atom_put_in_its_element_eV": 11.94, "the_same_with_no_atom_moved_eV": 14.66, "element_as": "trigonal Te (space group P3_121)", "change_of_net_moment_muB": 2.0}, "ground_state": {"method": "r²SCAN", "program": "dft", "energy_above_hull_meV_per_atom": 0, "magnetic_order": "none"}, "notes_on_the_results": {"notes": ["Those differ slightly, which adds to the error of any difference between the runs, and can by itself fail a check.", "Of the sites that DFT relaxed, the cheapest is Te1.", "Relaxing moves the nearest atoms: 6 O by between 0.80 Å inwards and 0.20 Å outwards. That counts only the distance from the site, and the whole move is up to 1.49 Å. The distances that shorten by 0.4 Å or more, to under 3.6 Å, are 1 O–O from 2.82 to 1.43 Å, 1 O–O from 2.60 to 1.47 Å, 1 Mg–O from 3.43 to 2.98 Å, 1 Mg–O from 3.96 to 3.03 Å, 1 Mg–O from 4.63 to 3.12 Å, 1 Mg–O from 3.76 to 3.18 Å and 4 more, which may include new bonds.", "The crystal's gap in r²SCAN is 3.99 eV, and the vacancy leaves 1.0 electrons in it, about 0.3 eV above the valence band, and 3.0 electrons in it, about 1.1 eV above the valence band, and 2.0 empty states in it, about 2.0 eV above the valence band. Further filled levels lie up to about 0.2 eV above the valence band.", "Many real oxides, nitrides and halides trap a hole on one or two anions beside a cation's vacancy, and a functional without exact exchange tends to spread it. So such a vacancy's empty levels may lie much deeper in the gap, and nothing here shows that it is a shallow acceptor.", "A learned potential (PET-OMat) gave DFT its first guesses. It also pushed the atoms around this vacancy to look for other minima, and the lowest that it reached in that way led DFT to the form that counts. Such a search can miss a still lower one. 12 further starting structures for DFT had a new bond or two between the vacancy's anions, or one anion moved into the empty site. Those gave no clearly lower form. Also relaxed: Te2 from a starting structure with bonded anions, 0.18 eV higher (its largest move is O's 1.58 Å, its shortest new contact is O–O at 1.43 Å and its highest filled level lies about 1.4 eV above the valence band); Te2 from a pushed guess, 0.23 eV higher (its largest move is O's 1.53 Å, its shortest new contact is O–O at 1.45 Å and its highest filled level lies about 1.3 eV above the valence band); Te1 from a starting structure with an anion in the empty site, 0.27 eV higher (its largest move is O's 2.45 Å, its shortest new contact is O–O at 1.43 Å and its highest filled level lies about 1.4 eV above the valence band); Te2 from a starting structure with an anion in the empty site, 0.65 eV higher; Te2 from a starting structure with bonded anions, 0.78 eV higher; Te1 from a starting structure with bonded anions, 0.96 eV higher; Te2 from a starting structure with bonded anions, 0.99 eV higher; Te1 from a starting structure with bonded anions, 1.09 eV higher; Te2 from a starting structure with bonded anions, 1.12 eV higher; Te1 from the undistorted crystal, 1.61 eV higher; Te2 from the undistorted crystal, 1.73 eV higher; Te1 from a starting structure with bonded anions, 2.46 eV higher; and 1 more.", "The remaining notes are on the crystal's structure and ground state.", "Learned potentials relaxed some other structures of this formula and put them higher, and DFT didn't calculate them, so one may still be lower."]}, "run_times": {"this_property": ["The learned potential PET-OMat, relaxations of a supercell with a vacancy (79 atoms, 2 defect positions): 52 s on 16 vCPUs (Intel Xeon).", "r²SCAN relaxation in a fixed cell, 29 runs (2×2×2 k-mesh): from 14 s (79 atoms, 7 steps) to 2.3 min (79 atoms, 30 steps) on 16 vCPUs (AMD EPYC), summing to 27 min.", "r²SCAN single point, 40 runs (79 atoms, spin-polarised): from 17 s (2×2×2 k-mesh) to 1.7 min (3×3×3 k-mesh) on 16 vCPUs (AMD EPYC), summing to 25 min.", "r²SCAN single point (20 atoms, 108 k-points): 9 s on 4 vCPUs (AMD EPYC).", "r²SCAN single point, 9 runs (79 atoms, 2×2×2 k-mesh, spin-polarised): 92 s to 2.1 min each on 16 vCPUs (AMD EPYC), summing to 17 min.", "r²SCAN relaxation in a fixed cell (79 atoms, 2×2×2 k-mesh, spin-polarised, 7 steps): 8.0 min on 16 vCPUs (AMD EPYC).", "r²SCAN relaxation in a fixed cell (79 atoms, 2×2×2 k-mesh, spin-polarised, 12 steps): 30 min on 32 vCPUs (AMD EPYC).", "r²SCAN relaxation in a fixed cell, with its SCF unconverged (79 atoms, 2×2×2 k-mesh, spin-polarised, 2 steps): 12 min on 16 vCPUs (AMD EPYC).", "Together these used 40 vCPU-hours.", "Its runs, timed or not, include those on the perfect crystal, but not any shared ones behind its element's energy."]}}